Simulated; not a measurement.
{"formula": "VMo2CoP4", "space_group": "P-3m1", "property": "magnetocrystalline anisotropy and orbital moments", "method": {"name": "r²SCAN with spin–orbit coupling, in the projected form, by second variation, summed by tetrahedra", "program": "dft", "known_error": "On 20 ferromagnetic metals in our tests, given their measured structures and orders, it had the measured easy direction for 16 and the anisotropy constant within a factor of two for 10, but another order can reverse its sign. r²SCAN has no unique form for spins that can tilt. On 60 random magnets with small cells, in the DFT code but with smearing, older PAW data and coarser k-meshes, the spin–orbit part in its multicollinear form, which we trust less, differed from the projected form's by a median of 21%, and had the other sign for 6. In the projected form, second variation came within 10% of self-consistent runs for 56 of the 58 of those that had both."}, "notes": ["The anisotropy is for 0 K, and includes the dipolar energy. We haven't tested the orbital moments against measurements.", "The remaining notes are on the crystal's structure and ground state.", "r²SCAN puts the magnetic metals Cr, Fe and Co too low in energy beside many of their compounds, so one that has been made can seem unstable, most of all where that element is among its competing phases.", "r²SCAN can give a metal moments that are too large, or that the real one lacks, and can choose the wrong order."], "structure": {"cell": {"a": 3.259, "c": 11.813}, "sites": [["V", "1a", 0, 0, 0], ["Mo", "2c", 0, 0, 0.2641], ["Co", "1b", 0, 0, 0.5], ["P", "2d", "1/3", "2/3", 0.1287], ["P", "2d", "1/3", "2/3", 0.3965]], "relaxed_in": "r²SCAN", "starting_structure": "a calculated one from the Open Quantum Materials Database"}, "values": {"anisotropy_constant_MJ_per_m3": 0.033, "anisotropy_energy_meV_per_magnetic_atom": 0.022, "easy_axis": "[0.50 1 0.49]", "hard_axis": "[0.50 1 −0.12]", "direction_is_clear_of_the_k_point_error": true, "orbital_moments_μB": {"spins along [0.50 1 0.49]": {"V": 0.001, "Co": 0.005}, "spins along a": {"V": -0.005, "Co": 0.009}}}, "ground_state": {"method": "r²SCAN", "program": "dft", "energy_above_hull_meV_per_atom": 14, "magnetic_order": "antiferromagnetic"}, "notes_on_the_results": {"notes": ["In the calculated order, spins are opposed in 2/3 of the V–V pairs at 3.26 Å. The real crystal's pattern can be another.", "Spin–orbit coupling is added to the collinear state by second variation. In r²SCAN the spin moments within atomic spheres are V ±0.90, Co ±0.16 μB.", "The easiest direction is [0.50 1 0.49]. Spins along a cost 0.0221 meV per magnetic atom more, and along [0.50 1 −0.12], the hardest, 0.0405. The barrier between the first two is K = 0.0325 MJ/m³, to within about 0.0058 from the k-points and how they are summed. The order has less symmetry than the crystal, and this is for the domain whose spins are reversed by the shortest step along [110] and kept by that along a.", "In meV per magnetic atom, the energy along a less that along [0.50 1 0.49] is made of +0.0209 from spin–orbit coupling in second variation with smearing, +0.0033 from removing the smearing and −0.0021 from the dipolar fields between the atoms (without a sample's shape). Half the change in each element's spin–orbit energy is V +0.0114, Mo +0.0244, Co −0.0135, P −0.0012. That splits what two elements cause together equally between them, and would add up to the first part if second order were exact.", "Orbital moments are means over a site's atoms, projected on orthogonalised (Löwdin) atomic orbitals, in second variation, and positive where parallel to the atom's spin.", "The dipolar part is summed over the spin density of the run without spin–orbit coupling. It leaves out each atom's field on itself, taking an atom to be all the points that lie nearest to it. With touching spheres as the atoms, it would be −0.0025 meV per magnetic atom, in place of −0.0021.", "In its projected form, r²SCAN sees the spin density only along the direction that is being tested, so a tilt of the spins away from that direction has no exchange field.", "The finest k-mesh has 1,600 points. The directions' energies are summed on it by tetrahedra, which have no smearing but converge more slowly with the k-mesh. The density, the spin and orbital moments and the elements' shares have a Gaussian smearing of 0.1 eV. The PAW data and the cutoff, of 561 eV, are the defaults of the DFT code."]}, "run_times": {"this_property": ["r²SCAN single point (16 atoms, 200 k-points, spin-polarised): 47 s on 8 vCPUs (Intel Xeon).", "NumPy and SciPy, dipolar sum over the spin density: 7 s on 8 vCPUs (Intel Xeon).", "r²SCAN single point with force-theorem magnetic anisotropy, continued from the converged state (16 atoms, 200 k-points, 1,600-point k-mesh for the non-self-consistent bands, spin-polarised): 5.1 min on 8 vCPUs (Intel Xeon).", "Together these used 48 vCPU-minutes."]}}